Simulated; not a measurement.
{"formula": "Ta3VMo", "space_group": "C2/m", "property": "magnetic ground state among collinear orders", "method": {"name": "r²SCAN", "program": "dft", "known_error": "On metals of V to Ni other than oxides and halides in our tests, it told rightly whether a magnet has a net moment or is an antiferromagnet in 82 of 96, made strong magnets' net moments 14% too large on average, and gave moments to 13 of 22 that have no magnetic order. Its competing phases and elements may have used any of our builds. Put on one zero, their energies agreed within 0.13 meV per atom in nine of ten, but about one magnetic run in fifty ended in another state."}, "notes": ["The moments are spins alone, and a site's is that within a sphere whose radius is about 0.4 of its atom's shortest bond.", "The values with spin–orbit coupling rest on a further run, with no atom moved and the spins started along c. All the others leave it out.", "Plain r²SCAN's moments in the antiferromagnetic metals that we tested were about right where the measured ones are large, but 1 to 2 μB too high where those are about 2 μB or less. Plain r²SCAN also gives moments, small or large, to many metals that have no magnetic order."], "caution": "Some of these results are doubtful; see the notes after them.", "values": {"magnetic_order": "antiferromagnetic", "kind_of_order_is_decided_in_this_method": true, "net_moment_μB_per_formula_unit": 0.0, "site_moments_μB": {"V": [1.33, -1.33]}, "with_spin_orbit": {"sizes_of_spin_moments_μB": {"V": 1.32}}, "without_it_on_the_same_k_points": {"sizes_of_spin_moments_μB": {"V": 1.32}}, "list_of_orders": [{"order": "spins opposed in all of the V–V pairs at 2.68 Å, all at 4.52 Å, half at 4.66 Å and none at 5.39 Å", "energy_meV_per_magnetic_atom": -12.1}, {"order": "the ground state's order (spins opposed in all of the V–V pairs at 2.68 Å, all at 4.52 Å, half at 4.66 Å and all at 5.39 Å)", "energy_meV_per_magnetic_atom": -8.5}, {"order": "spins opposed in none of the V–V pairs at 2.68 Å, none at 4.52 Å, none at 4.66 Å and all at 5.39 Å", "energy_meV_per_magnetic_atom": -6.1}, {"order": "spins opposed in all of the V–V pairs at 2.68 Å, none at 4.52 Å, none at 4.66 Å and all at 5.39 Å", "energy_meV_per_magnetic_atom": -3.5}, {"order": "parallel spins", "energy_meV_per_magnetic_atom": 0}]}, "structure": {"cell": {"a": 13.261, "b": 4.547, "c": 5.607, "beta": 97.6}, "sites": [["Ta", "4i", 0.0065, 0, 0.2543], ["Ta", "4i", 0.202, 0, 0.6513], ["Ta", "4i", 0.395, 0, 0.0471], ["V", "4i", 0.4049, 0, 0.5433], ["Mo", "4i", 0.1994, 0, 0.1548]], "relaxed_in": "r²SCAN", "starting_structure": "a calculated one from the Alexandria database"}, "ground_state": {"method": "r²SCAN", "program": "dft", "energy_above_hull_meV_per_atom": 48}, "notes_on_the_results": {"notes": ["By their coarse meshes of k-points, the list's energies can be several meV off.", "Spins are opposed in all of the V–V pairs at 2.63 Å.", "This is the lowest state found from 13 collinear starts. The list's distances and energies, per V, are from rougher runs with fewer k-points, on the structure relaxed from parallel spins. With the two compared states relaxed and with the full k-points, this state lies 17.4 meV per V below parallel spins. The order that is lowest in the list ends 0.4 meV per V above this one. The list leaves out further states, from −0.6 up."]}}